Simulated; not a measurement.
{"what": "The least recoil energy that knocks GaBr off a surface, as in sputtering and in the ion step of plasma atomic layer etching", "surface": "a rearranged form of amorphous InGaZnO₄ with OH, then modified (OH replaced by Br: 6 in the cell, or 5.2 per nm²)", "kick": "It's given to the group GaBr, led by its Ga, with ligands that it shared with its neighbours, along the outward normal. All its atoms get the same velocity, whereas a real collision usually hits one. Of a recoil of the Ga alone, only 47% would be the motion of the group as a whole, so its threshold could be quite different.", "series": "Other records change the material, its ending, the modifier, its coverage, the kicked atoms or the angle.", "method": "Born–Oppenheimer molecular dynamics in plane-wave PAW DFT, with r²SCAN in VASP, a cutoff of 400 eV and no dipole correction. It has Γ alone, Gaussian smearing of 0.08 eV, whose free energy it follows, and the PAW files Br, Ga_d, H, In_d, O and Zn.", "search": "The kicked atoms are given one common velocity, and the rest start still, at 0 K. Velocity Verlet moves them on VASP's forces, with no thermostat and a time step that keeps each move under about 0.1 Å. As bonds stretch, the electrons are solved again from spin-polarised starts, and a lower state is taken. A trial near the threshold then goes back to about where that state became the lower. The energy that it still gains is added to the outward motion of the kicked atoms and their ligands. A trial ends once the leading atom has turned back, or has come clear, with whatever it carries, by 2.5 Å more than the covalent radii's sum and at least 4 Å, or by 0.8 Å less once it's over the whole slab and pulled by under 0.2 eV/Å. One that does neither in 1.6 ps or 700 steps, or that nears the slab's next image, counts as not leaving. One that is clear counts as leaving if it has energy to spare. That is its kinetic energy along the normal, less the binding that remains and the numerical drift of the total energy, of which a hot molecule, or one with atoms that weren't kicked, is charged only its rise's share. The binding comes from the slab and the fragment calculated apart, each neutral and as it stands. Kicks are tried until one that takes it off and one that doesn't lie within 6%. That assumes that a stronger kick never does less, which can fail where the atom runs into others or can take them with it. Where that seemed likely, a weaker kick was tried too.", "limits": "This is one site and one direction, and counts only the first flight. What leaves is taken to be neutral, and the electrons stay in their lowest state that was found. Their total spin is free to change, which a real flight may be too quick for, and would then cost more. There are no vibrations, which would spread the threshold, and no spin–orbit coupling, which would lower it for a heavy open-shell atom. It isn't the ion energy at which sputtering begins, since an ion passes on only part of its energy, and that has to be turned outwards.", "check_against_measurements": "Three thresholds in r²SCAN were checked against electron-beam damage. A threshold's largest part is the energy to free an atom, which was checked by 24 elements' cohesive energies, without zero-point or spin–orbit terms. In r²SCAN those are a mean of 0.36 eV (6%) off, and the differences between elements 0.51 eV (25%), of which 94% have the right sign. The three thresholds meet the marks that were set beforehand, and those differences miss theirs, of 20%. Neither check has a surface of this sort, so it's unchecked.", "slab": "Ga₁₂In₁₂Zn₁₂Br₆H₈O₄₉, over 116 Å². The slab was cut from a glass that the learned potential PET-MAD-S 1.6 quenched from the melt, and that r²SCAN+rVV10 relaxed to zero stress. Its lower part is held, and carries three split water molecules. That potential placed the water, and annealed the slab, and r²SCAN+rVV10 then chose among several forms. This is one patch of 1.2 nm² of one glass, whose sites differ from each other and from other patches'. All that, and any count in its name, describes the surface as it was first made. A further search with nothing added, on learned potentials and then in DFT, found a rearranged form, which is the start here. Its energy against the first, in eV a cell, is -0.44 in r²SCAN+rVV10, -0.20 in RPBE and -0.43 in rev-vdW-DF2. Back bonds broken: 3 Ga–O, 2 In–O and 1 Zn–O. New ones: 2 In–O, 1 Ga–O and 1 Zn–O. A real surface needn't have this form. The modified layer is the lowest, in r²SCAN+rVV10 in our DFT code, of those that learned potentials proposed after 6,276 trial structures. A plasma leaves a layer that is less ordered, and often thicker. Its lattice is r²SCAN+rVV10's, from our DFT code. Its free atoms were relaxed in r²SCAN in VASP, to a largest force of 0.03 eV/Å.", "threshold_in_r²SCAN": {"eV": 16.5, "between_eV": [16.03, 16.91], "found": "as the middle of those two kicks, to within 2.7%", "the_Ga_leaves_just_above_it_as": "GaBrO"}, "the_kicked_atoms": {"about": "In r²SCAN, before the kick. Bonds are judged by distance, up to 1.25 times the covalent radii's sum, but none is counted between a compound's cations, and only one for an H on a non-metal. Bader's charges scatter by about 0.1 e between like atoms.", "kicked_mass_Da": 149.6, "depth_of_the_Ga_under_the_highest_atom_Å": 2.33, "bonds_to_the_rest_Å": {"Ga–O": [1.86, 1.9, 1.92, 1.95], "Br–In": [2.56]}, "bonds_within_the_group_Å": {"Ga–Br": [2.68]}, "in_the_way": "Going straight, a kicked Ga would pass 1.50 Å from O 75. They're 1.90 Å apart at rest, and their covalent radii sum to 1.88. So it probably has to squeeze past, and the threshold may not be a measure of its bonds alone.", "Bader_charges_e": {"the_kicked_Ga": 1.84, "the_whole_group": 1.33, "mean_of_the_atoms_that_hold_it": {"In": 1.75, "O": -1.27}}, "the_slab's_gap_on_these_k_points_eV": 2.11}, "frozen_removal_energy": {"about": "The energy to take the kicked atoms far away with every atom frozen, theirs and the slab's, as single points on the r²SCAN structure. The slab and the free atoms are each neutral, and each the lowest that a few starting spins led to. The other methods start from r²SCAN's electronic states, and only rVV10 has long-range dispersion. Nothing relaxes, so it's more than a desorption energy.", "eV": {"r²SCAN": 9.45, "r²SCAN+rVV10": 9.84, "PBEsol": 9.22, "RPBE": 7.19, "HSE06": 9.52}, "the_methods": "agree that it costs energy", "spread_eV": 2.65, "spread_%_of_r²SCAN's": 28.1, "moments_in_r²SCAN_μB": {"free GaBr": 0, "the slab that is left": 2.0}}, "trials_in_r²SCAN": [{"kick_eV": 13.53, "outcome": "the Ga turned back", "after_fs": 280, "steps_calculated": 188, "highest_rise_of_the_group's_centre_Å": 4.36, "drift_of_the_total_energy_%_of_the_kick": 4.9}, {"kick_eV": 16.03, "outcome": "the Ga turned back", "after_fs": 327, "steps_calculated": 293, "highest_rise_of_the_group's_centre_Å": 5.4, "gained_by_changes_of_spin_state_eV": 0.13, "drift_of_the_total_energy_%_of_the_kick": 3.4}, {"kick_eV": 16.91, "outcome": "GaBrO leaves", "after_fs": 272, "steps_calculated": 192, "highest_rise_of_the_group's_centre_Å": 6.13, "kinetic_energy_along_the_normal_eV": 0.72, "binding_that_remains_eV": 0.07, "spare_eV": 0.47, "gained_by_changes_of_spin_state_eV": 0.01, "drift_of_the_total_energy_%_of_the_kick": 2.9}], "the_slowest_flight_that_left": {"about": "In r²SCAN, after the kick of 16.91 eV. The rise, the kinetic energy and the pull are along the normal, for the centre of mass of the kicked atoms with any ligands that hung on them, less any that have broken away. Their moment is that within the PAW spheres, which hold only part of it.", "columns": ["fs", "rise_Å", "kinetic_energy_eV", "the_cell's_potential_energy_eV", "pull_back_eV_per_Å", "moment_μB"], "rows": [[11.8, 0.54, 14.85, 1.67, 5.94, 0.0], [23.8, 1.04, 12.18, 3.03, 4.64, 0.0], [37.3, 1.55, 10.06, 4.07, 3.7, 0.0], [50.8, 2.02, 9.08, 4.75, -0.76, 0.0], [65.8, 2.54, 9.27, 4.94, 2.59, 0.0], [80.8, 3.03, 7.1, 6.29, 5.42, 0.0], [98.8, 3.52, 4.8, 7.73, 3.02, 0.0], [119.8, 4.02, 4.01, 9.07, 1.73, 0.0], [143.8, 4.52, 2.9, 9.68, 1.92, 0.0], [170.14, 5.01, 2.37, 10.3, 2.77, 0.0], [206.33, 5.51, 1.04, 12.07, -1.5, 0.0], [258.88, 6.01, 0.62, 11.77, -3.11, 0.0]], "hardest_pull_eV_per_Å": 5.96, "at_a_rise_of_Å": 0.6, "as_GaBrO_comes_clear": {"angle_from_the_normal_deg": 9, "kinetic_energy_of_its_sideways_motion_eV": 0.02, "kinetic_energy_of_its_rotation_and_vibration_eV": 1.36, "kinetic_energy_of_the_slab_eV": 3.7, "largest_move_of_an_atom_of_the_slab_Å": 1.98}}, "tests_of_the_method": {"The frozen removal energy in r²SCAN on a shifted 2×2 mesh": {"eV": 9.45, "difference_eV": 0.0, "difference_%": 0.0}}, "structure": {"about": "In Å, with atoms counted from 0.", "cell": [[10.829, 0.0, 0.0], [0.318, 10.751, 0.0], [0.0, 0.0, 25.9]], "symbols": ["O", "O", "Zn", "Zn", "O", "In", "In", "O", "O", "O", "Zn", "O", "O", "In", "Ga", "Ga", "O", "O", "O", "O", "O", "Zn", "O", "In", "In", "O", "O", "O", "O", "In", "O", "In", "Zn", "O", "Ga", "Zn", "In", "O", "Zn", "O", "O", "H", "H", "O", "H", "H", "O", "H", "H", "In", "O", "O", "O", "O", "Ga", "O", "O", "Zn", "O", "O", "Ga", "O", "O", "O", "O", "Ga", "Ga", "In", "Zn", "Zn", "In", "In", "Ga", "O", "O", "O", "Ga", "O", "O", "Zn", "O", "Zn", "O", "O", "O", "O", "Ga", "Ga", "Ga", "O", "Br", "Br", "H", "Br", "Br", "Br", "Br", "O", "H"], "positions": [[8.868, 9.608, 3.05], [4.489, 2.702, 5.114], [3.717, 7.121, 3.902], [6.086, 3.032, 4.03], [6.423, 4.947, 3.963], [3.377, 4.463, 5.578], [2.622, 1.39, 5.402], [1.716, 3.176, 5.243], [3.888, 10.652, 4.162], [0.259, 7.92, 5.051], [0.766, 6.134, 4.088], [2.601, 5.678, 4.016], [10.501, 5.272, 5.447], [7.698, 0.346, 4.124], [4.83, 9.322, 5.173], [9.493, 8.29, 4.071], [5.386, 7.717, 4.442], [3.435, 8.628, 6.243], [8.09, 4.944, 6.619], [6.345, 10.305, 5.376], [8.415, 7.617, 5.45], [1.709, 9.127, 5.236], [9.246, 10.39, 5.787], [6.727, 6.307, 5.645], [10.23, 7.105, 6.838], [7.258, 2.042, 5.269], [2.184, 5.177, 7.183], [3.678, 0.929, 7.12], [9.913, 2.411, 6.734], [0.573, 3.853, 6.89], [4.987, 5.459, 6.582], [7.68, 9.351, 6.783], [4.381, 7.154, 7.381], [0.994, 0.127, 5.881], [10.218, 0.599, 6.681], [8.079, 2.971, 6.749], [5.629, 1.426, 6.6], [6.286, 7.765, 7.385], [2.419, 8.978, 7.968], [6.467, 2.804, 7.964], [10.09, 6.826, 2.95], [9.985, 6.903, 2.0], [9.552, 5.044, 5.396], [6.706, 1.677, 2.732], [6.159, 1.301, 2.038], [6.772, 5.285, 3.134], [2.513, 8.651, 3.381], [1.832, 8.44, 2.737], [3.297, 10.146, 3.561], [2.354, 5.442, 9.304], [0.572, 8.509, 7.877], [3.279, 7.326, 8.904], [10.348, 5.529, 8.211], [7.136, 5.713, 9.207], [10.276, 9.313, 9.109], [8.791, 8.311, 8.422], [6.613, 0.101, 7.956], [5.669, 4.582, 8.291], [3.008, 10.136, 9.38], [1.54, 2.425, 8.27], [2.932, 1.244, 8.89], [10.012, 0.319, 8.524], [4.284, 4.629, 9.681], [4.463, 1.696, 9.901], [8.946, 3.264, 9.207], [8.623, 4.942, 8.449], [7.158, 7.571, 9.209], [6.559, 1.264, 9.595], [4.08, 8.584, 10.133], [9.225, 0.286, 11.858], [1.814, 2.673, 12.294], [10.746, 2.057, 9.551], [4.806, 3.294, 10.805], [8.115, 7.795, 11.138], [1.639, 1.391, 10.664], [10.282, 6.72, 12.82], [8.423, 3.332, 11.029], [7.56, -0.005, 10.925], [1.341, 4.201, 10.851], [10.887, 8.375, 12.252], [9.724, 2.085, 11.47], [1.96, 10.285, 11.123], [6.634, 2.915, 11.042], [5.939, 8.68, 10.107], [9.138, 4.973, 11.371], [10.839, 9.686, 10.851], [8.483, 6.453, 12.334], [7.002, 9.248, 11.533], [0.157, 5.391, 11.66], [0.68, 6.644, 10.265], [0.637, 4.175, 13.995], [13.57, 8.137, 12.231], [10.896, 6.398, 9.523], [2.199, 0.584, 13.726], [5.958, 9.584, 13.527], [6.836, 5.735, 13.741], [9.841, 9.917, 13.936], [3.884, 3.358, 12.416], [4.366, 2.938, 13.144]], "held_atoms": [0, 1, 2, 3, 4, 5, 6, 7, 8, 9, 10, 11, 12, 13, 14, 15, 16, 17, 18, 19, 20, 21, 22, 23, 24, 25, 26, 27, 28, 29, 30, 31, 32, 33, 34, 35, 36, 37, 38, 39, 40, 41, 42, 43, 44, 45, 46, 47, 48], "kicked_atoms": [88, 90], "direction_of_the_kick": [0, 0, 1], "moves_of_over_0.2_Å_by_the_end_of_the_trial_at_16.91_eV": {"In 49": [0.3, 0.0, 0.02], "O 59": [-0.1, -0.14, 0.36], "O 62": [0.08, -0.15, 0.18], "O 63": [-0.1, -0.31, 0.19], "O 64": [0.14, 0.22, 0.32], "In 67": [0.03, -0.27, 0.33], "Zn 68": [0.13, 0.07, 0.16], "Zn 69": [-0.08, -0.39, 0.03], "In 70": [-0.2, 0.07, 0.77], "In 71": [-0.16, -0.13, 0.39], "Ga 72": [-0.22, -0.28, 0.08], "O 73": [0.33, -0.32, 0.84], "O 74": [-0.66, 0.0, 0.96], "O 75": [0.12, -0.4, 0.86], "Ga 76": [-0.31, -0.06, 0.19], "O 77": [-0.06, -0.6, -0.15], "O 78": [-0.32, 0.44, 5.7], "Zn 79": [-0.77, -0.3, 0.73], "O 80": [-0.91, -0.54, -0.44], "Zn 81": [-0.2, 0.0, 0.12], "O 82": [-0.25, -0.1, -0.03], "O 83": [0.05, -0.66, 0.29], "O 84": [-0.39, -0.93, 1.35], "O 85": [-0.11, -0.2, 0.04], "Ga 86": [0.16, -0.62, 0.99], "Ga 87": [0.12, -0.58, 0.16], "Ga 88": [0.48, -1.07, 6.62], "O 89": [0.43, -1.84, 0.58], "Br 90": [-0.86, 1.64, 5.71], "Br 91": [0.01, 0.36, 0.02], "H 92": [0.11, -1.67, 1.03], "Br 93": [-0.11, 0.48, 1.22], "Br 94": [0.17, 0.36, -0.14], "Br 95": [-0.42, 0.25, 0.56], "Br 96": [0.22, 0.14, 0.4], "O 97": [-0.27, -0.2, 0.09], "H 98": [-0.31, -0.43, -0.06]}}, "run_times": ["r²SCAN relaxation in VASP (99 atoms): 1,965 s on 16 vCPUs (Intel Xeon).", "single point in VASP (r²SCAN), 5 runs (96 to 99 atoms): 214 to 1,005 s each on 16 vCPUs (AMD EPYC).", "single points of a free atom or molecule in VASP, in several spin states (r²SCAN), 2 runs (2 to 3 atoms): 65 to 147 s each on 16 vCPUs (AMD EPYC, Intel Xeon).", "a leg of a r²SCAN trajectory in VASP, 19 runs (99 atoms): 1,082 to 17,541 s each on 16 vCPUs (AMD EPYC, Intel Xeon).", "single points in VASP (r²SCAN, r²SCAN+rVV10, PBEsol, RPBE), 2 runs (97 to 99 atoms): 689 to 1,055 s each on 16 vCPUs (AMD EPYC).", "single points of a free atom or molecule in VASP, in several spin states (r²SCAN, r²SCAN+rVV10, PBEsol, RPBE) (2 atoms): 109 s on 16 vCPUs (Intel Xeon).", "r²SCAN single point in VASP, with Bader's charges by critic2 (99 atoms): 347 s on 16 vCPUs (AMD EPYC).", "single points in VASP (r²SCAN, HSE06), 2 runs (97 to 99 atoms): 852 to 2,680 s each on 16 vCPUs (AMD EPYC, Intel Xeon).", "single points of a free atom or molecule in VASP, in several spin states (r²SCAN, HSE06) (2 atoms): 110 s on 16 vCPUs (AMD EPYC)."]}